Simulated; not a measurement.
{"material": "amorphous SiO₂/largely crystalline HfO₂ with an oxide layer of 75% P and 25% Sr", "family": "dipole layers between amorphous silica and largely crystalline hafnia", "design": {"dopant": "Sr", "codopant": "P", "share": 75}, "added_cations_1e14_per_cm2": {"P": 5.44, "Sr": 1.81}, "method": "Learned potentials made this structure. NEP89 quenched the two films, and PET-MAD relaxed them, and then, with every mass set to 25 u, melted the middle of the stack at 5000 K, held it at 3200 K for 4.5 ps, cooled it to 1400 K in 9 ps and then to 100 K, and relaxed it. r²SCAN at 500 eV (PAW, Γ point, dipole correction) then relaxed it for up to 12 steps, towards 0.12 eV/Å. Atoms tagged 0 stayed where the potentials put them, and those tagged 2 moved as one body. The undoped stacks' and crystalline oxides' values were calculated beforehand in the DFT code, with the same PAW files. A threshold shift is the vacuum step of a blank, which is the same stack with a layer of HfO₂, less this stack's. In trials with P alone, no chain of bonds joined the silica to the hafnia in 3 of 16 cells. The shift of such a cell is that of two separate faces with the oxide between them, and not of a bonded gate stack.", "check_against_measurements": "This method missed its check: for six elements, differences between mean shifts were 0.32 V off, where 0.25 was allowed and predicting no change gives 0.44. That supports a large change's direction, and not its size. The other quantities are unchecked. No measured shift was compared for P. Measured with Sr alone, in other stacks: the most negative of five caps of unknown dose (Kirsch et al., Applied Physics Letters, 2008), whose shifts were 0.25 to 0.6 V in size (Sivasubramani et al., VLSI Symposium 2007).", "limits": "There is no silicon channel, gate metal or fixed charge, and the layer was put at the interface by hand. The potentials have no explicit long-range electrostatics. PET-MAD's energies favour large dipoles more than r²SCAN's do, so it probably exaggerates differences between layers. The slab's free faces can set its gap. The melt's height is fixed by an assumed volume for each oxide, which the added thickness mostly repeats.", "note": "This is one small glass. Its step scatters from glass to glass by 0.6 to 1.2 V, depending on the layer, so only the mean of many is a prediction. A state's shares are as the DFT code divides it among the atoms, and another division would give other shares.", "zero_of_the_shifts": "The blank only adds HfO₂ to HfO₂, which should shift nothing, yet its vacuum step lies 0.26 ± 0.05 V from that of the stack with no layer, for an unknown cause. So the zero of these shifts is unsure by about that much, and those from the blank were mostly more negative than the measured ones.", "threshold_shift_of_all_cells_V": {"mean": -0.526, "standard_error": 0.096, "cells": 126, "mean_from_the_stack_with_no_layer": -0.262}, "r2SCAN": {"vacuum_step_hafnia_less_silica_eV": -2.408, "slab_gap_eV": 4.152, "highest_filled_state_shares": {"O": 0.97, "Si": 0.03, "Hf": 0.0, "P": 0.0, "Sr": 0.0}, "lowest_empty_state_shares": {"O": 0.49, "Si": 0.0, "Hf": 0.51, "P": 0.0, "Sr": 0.0}, "threshold_shift_V": 0.815, "largest_force_left_eV_per_angstrom": 1.03, "dopants": {"P": {"effective_coordination_number": 3.94, "oxygen_bond_angstrom": 1.541, "share_of_its_oxygens_on_Si": 0.0, "share_of_its_oxygens_on_Hf": 0.83}, "Sr": {"effective_coordination_number": 5.34, "oxygen_bond_angstrom": 2.51, "share_of_its_oxygens_on_Si": 0.18, "share_of_its_oxygens_on_Hf": 0.64}}, "Si_O_Si_bridges": 47, "oxygens_on_one_Si": 2, "O_O_bonds": 0}, "structure_from_the_learned_potentials": {"cell_angstrom": [10.5, 10.5, 30.0], "elements": "O O O Si O O Si O O Si Si Si O O Si Si O Si O Si O Si Si Si O O Si O Si O O O Si Si O O Si O O Si O O Si O O O O O O O O O O Si O Si Si O O Si O O O O O O O O Si O O O O O O O Hf Hf Hf Hf Hf Hf O Hf O Hf O O O O Hf O Hf O O O Hf O O Hf O O O O O O Hf Hf O O O O Hf Hf O O O O O O O O O O Hf O O O O O Hf Hf Hf Hf O Hf O Hf O O O O O Hf P O O O O O P P O Sr Sr O O O P O O O P O O O O P O", "tags": "1001000010000011101111011111001000101000010000101111001100011000011101012112222121111112122211222211221111112121212121112122212122112222121212211111111111111111111111111", "positions_angstrom": [[1.192, 10.106, 12.638], [1.394, 6.51, 7.42], [8.62, 4.161, 5.163], [0.619, 6.382, 10.895], [8.257, 10.079, 8.703], [5.277, 7.773, 5.635], [3.845, 8.242, 6.203], [9.301, 0.424, 6.601], [4.996, 8.35, 10.16], [4.896, 7.31, 8.914], [1.675, 0.043, 8.789], [8.517, 4.153, 8.291], [9.757, 8.275, 7.334], [2.667, 0.768, 7.752], [8.4, 10.006, 10.334], [7.072, 2.318, 11.044], [3.11, 5.447, 17.328], [6.628, 7.547, 6.489], [4.417, 5.908, 9.612], [2.571, 0.03, 11.859], [4.044, 2.157, 9.899], [7.733, 7.881, 12.507], [4.367, 3.67, 6.206], [4.745, 8.247, 11.76], [9.991, 9.803, 10.693], [10.08, 5.278, 11.48], [8.484, 5.059, 11.202], [0.838, 7.681, 11.839], [2.022, 5.938, 6.038], [6.277, 7.185, 8.056], [7.644, 8.762, 11.014], [3.202, 4.806, 6.071], [3.911, 0.792, 6.741], [8.727, 9.536, 7.252], [6.53, 2.632, 9.525], [3.847, 7.892, 7.807], [0.031, 9.087, 12.058], [3.892, 2.138, 5.783], [4.679, 3.568, 7.795], [0.535, 7.675, 8.141], [0.061, 2.708, 6.332], [5.712, 2.17, 11.948], [7.195, 4.681, 5.834], [7.486, 8.92, 6.421], [1.434, 8.998, 8.385], [0.747, 5.16, 5.321], [7.774, 7.26, 14.174], [3.81, 9.864, 5.96], [0.04, 6.98, 9.51], [7.935, 3.573, 11.652], [6.036, 8.23, 12.754], [3.128, 1.527, 12.251], [7.202, 4.192, 7.371], [10.064, 4.243, 5.983], [7.736, 6.329, 11.846], [3.626, 5.578, 11.012], [5.148, 2.332, 8.724], [7.341, 6.294, 5.772], [0.371, 0.977, 8.588], [4.184, 2.505, 11.479], [2.265, 0.033, 10.278], [2.702, 7.331, 5.448], [9.688, 4.899, 7.434], [8.979, 2.593, 8.408], [5.714, 4.137, 5.356], [2.045, 5.655, 10.721], [3.938, 4.114, 11.64], [8.266, 5.011, 9.605], [9.943, 1.676, 7.456], [4.072, 6.757, 12.071], [5.21, 1.019, 7.737], [3.736, 9.435, 12.201], [10.011, 0.862, 24.837], [1.049, 9.298, 19.126], [4.32, 0.8, 20.025], [1.262, 3.255, 22.821], [3.014, 4.672, 23.302], [1.262, 2.009, 24.409], [8.268, 7.254, 24.412], [9.514, 2.059, 16.56], [6.514, 4.673, 23.302], [10.17, 0.237, 19.414], [1.856, 4.683, 15.347], [9.882, 5.672, 19.068], [0.068, 2.906, 14.929], [4.87, 2.502, 20.837], [9.132, 1.918, 18.574], [8.273, 8.503, 22.829], [8.258, 4.312, 18.602], [1.264, 5.782, 23.022], [10.015, 9.918, 23.315], [1.265, 8.504, 22.829], [1.12, 3.185, 20.656], [10.053, 9.601, 21.237], [10.018, 8.55, 24.791], [3.013, 8.552, 24.785], [8.263, 2.007, 24.407], [3.012, 3.305, 24.777], [10.098, 7.135, 20.431], [8.981, 7.02, 15.725], [10.012, 3.303, 24.782], [4.763, 0.534, 23.018], [4.162, 3.264, 19.158], [7.808, 6.567, 19.582], [10.06, 1.784, 20.879], [5.942, 4.063, 17.515], [3.287, 5.247, 19.368], [3.436, 1.607, 18.209], [4.765, 5.786, 23.014], [6.727, 2.152, 20.654], [6.511, 3.303, 24.773], [3.004, 4.138, 21.168], [3.011, 9.92, 23.311], [4.833, 9.225, 20.609], [3.018, 6.109, 24.83], [4.575, 8.706, 16.183], [8.265, 0.53, 23.023], [9.856, 4.345, 20.945], [2.998, 10.144, 17.515], [2.958, 9.5, 21.264], [3.013, 0.864, 24.833], [1.669, 1.794, 19.257], [1.261, 0.532, 23.024], [4.761, 3.26, 22.818], [6.513, 9.921, 23.31], [7.631, 5.72, 16.588], [6.515, 6.11, 24.829], [8.322, 8.87, 16.526], [8.269, 3.255, 22.821], [8.266, 5.783, 23.018], [8.282, 8.446, 20.683], [8.468, 2.906, 20.309], [4.762, 2.01, 24.403], [4.766, 7.256, 24.408], [10.014, 6.108, 24.834], [10.015, 4.67, 23.306], [8.531, 9.657, 19.227], [1.265, 7.255, 24.413], [2.68, 7.037, 19.934], [6.516, 8.552, 24.782], [10.264, 0.062, 17.201], [4.764, 8.508, 22.826], [6.511, 0.863, 24.831], [1.318, 8.277, 20.748], [4.508, 9.69, 17.326], [0.031, 3.96, 17.043], [7.898, 0.934, 10.977], [10.096, 5.445, 14.97], [6.611, 4.844, 21.061], [1.236, 4.727, 19.307], [0.353, 4.267, 15.563], [3.226, 4.411, 16.162], [4.293, 4.771, 15.204], [5.5, 6.849, 14.849], [1.752, 8.06, 17.161], [9.021, 0.484, 15.26], [10.459, 8.72, 15.473], [4.913, 8.919, 18.633], [9.479, 9.763, 16.076], [10.175, 6.749, 17.486], [5.248, 5.923, 19.293], [3.11, 2.974, 16.684], [7.35, 4.323, 17.245], [6.179, 7.431, 20.986], [6.61, 9.83, 21.225], [7.962, 3.236, 16.315], [5.156, 0.579, 17.299], [6.435, 6.124, 20.206], [9.214, 8.672, 12.908]]}, "structure_after_r2SCAN": {"cell_angstrom": [10.5, 10.5, 30.0], "elements": "O O O Si O O Si O O Si Si Si O O Si Si O Si O Si O Si Si Si O O Si O Si O O O Si Si O O Si O O Si O O Si O O O O O O O O O O Si O Si Si O O Si O O O O O O O O Si O O O O O O O Hf Hf Hf Hf Hf Hf O Hf O Hf O O O O Hf O Hf O O O Hf O O Hf O O O O O O Hf Hf O O O O Hf Hf O O O O O O O O O O Hf O O O O O Hf Hf Hf Hf O Hf O Hf O O O O O Hf P O O O O O P P O Sr Sr O O O P O O O P O O O O P O", "tags": "1001000010000011101111011111001000101000010000101111001100011000011101012112222121111112122211222211221111112121212121112122212122112222121212211111111111111111111111111", "positions_angstrom": [[1.226, 10.126, 12.625], [1.394, 6.51, 7.42], [8.62, 4.161, 5.163], [0.606, 6.368, 10.854], [8.257, 10.079, 8.703], [5.277, 7.773, 5.635], [3.845, 8.242, 6.203], [9.301, 0.424, 6.601], [4.976, 8.372, 10.135], [4.896, 7.31, 8.914], [1.675, 0.043, 8.789], [8.517, 4.153, 8.291], [9.757, 8.275, 7.334], [2.667, 0.768, 7.752], [8.416, 10.05, 10.335], [7.062, 2.338, 11.047], [3.102, 6.138, 16.753], [6.628, 7.547, 6.489], [4.406, 5.903, 9.582], [2.58, 0.092, 11.842], [4.047, 2.152, 9.898], [7.568, 7.864, 12.443], [4.367, 3.67, 6.206], [4.613, 8.235, 11.711], [9.984, 9.79, 10.728], [10.045, 5.324, 11.502], [8.462, 5.065, 11.203], [0.914, 7.685, 11.761], [2.022, 5.938, 6.038], [6.277, 7.185, 8.056], [7.666, 8.838, 11.098], [3.202, 4.806, 6.071], [3.911, 0.792, 6.741], [8.727, 9.536, 7.252], [6.528, 2.639, 9.526], [3.847, 7.892, 7.807], [0.111, 9.076, 12.047], [3.892, 2.138, 5.783], [4.679, 3.568, 7.795], [0.535, 7.675, 8.141], [0.061, 2.708, 6.332], [5.702, 2.186, 11.946], [7.195, 4.681, 5.834], [7.486, 8.92, 6.421], [1.434, 8.998, 8.385], [0.747, 5.16, 5.321], [7.642, 7.548, 14.104], [3.81, 9.864, 5.96], [-0.003, 6.985, 9.494], [7.925, 3.586, 11.661], [5.902, 8.171, 12.672], [3.112, 1.583, 12.254], [7.202, 4.192, 7.371], [10.064, 4.243, 5.983], [7.689, 6.33, 11.839], [3.554, 5.571, 10.941], [5.148, 2.332, 8.724], [7.341, 6.294, 5.772], [0.371, 0.977, 8.588], [4.182, 2.537, 11.467], [2.259, 0.06, 10.273], [2.702, 7.331, 5.448], [9.688, 4.899, 7.434], [8.979, 2.593, 8.408], [5.714, 4.137, 5.356], [1.974, 5.559, 10.605], [3.928, 4.138, 11.604], [8.266, 5.011, 9.606], [9.943, 1.676, 7.456], [3.836, 6.816, 11.953], [5.21, 1.019, 7.737], [3.726, 9.5, 12.184], [10.071, 1.789, 24.433], [1.051, 10.25, 18.695], [4.422, 1.775, 19.706], [1.322, 4.182, 22.417], [3.074, 5.6, 22.898], [1.321, 2.937, 24.005], [8.327, 8.182, 24.008], [9.426, 2.964, 16.16], [6.574, 5.601, 22.898], [10.167, 1.165, 19.023], [1.947, 5.108, 14.739], [9.938, 6.639, 18.602], [-0.211, 3.783, 14.373], [4.945, 3.54, 20.406], [9.165, 2.853, 18.223], [8.333, 9.431, 22.425], [8.327, 5.2, 18.333], [1.323, 6.71, 22.618], [10.074, 10.846, 22.911], [1.325, 9.432, 22.425], [1.164, 4.09, 20.271], [10.099, 10.518, 20.831], [10.077, 9.478, 24.387], [3.073, 9.48, 24.381], [8.323, 2.935, 24.003], [3.071, 4.232, 24.373], [10.1, 8.072, 19.995], [9.262, 7.953, 15.148], [10.072, 4.231, 24.378], [4.822, 1.462, 22.614], [4.27, 4.194, 18.667], [7.748, 7.5, 19.128], [10.12, 2.701, 20.524], [6.035, 5.544, 17.104], [3.241, 6.122, 18.834], [3.493, 2.44, 17.888], [4.825, 6.714, 22.61], [6.785, 3.114, 20.283], [6.57, 4.231, 24.369], [3.065, 5.082, 20.707], [3.071, 10.848, 22.907], [4.931, 10.22, 20.244], [3.078, 7.037, 24.426], [4.564, 9.498, 15.94], [8.325, 1.458, 22.619], [9.937, 5.292, 20.605], [3.146, 10.947, 17.382], [3.015, 10.38, 20.836], [3.072, 1.792, 24.429], [1.758, 2.687, 18.925], [1.32, 1.46, 22.62], [4.82, 4.188, 22.414], [6.572, 10.849, 22.906], [8.126, 6.643, 16.379], [6.574, 7.038, 24.425], [8.412, 9.71, 16.033], [8.328, 4.182, 22.417], [8.325, 6.711, 22.614], [8.323, 9.345, 20.275], [8.543, 3.848, 19.994], [4.821, 2.937, 23.999], [4.826, 8.184, 24.004], [10.073, 7.036, 24.43], [10.074, 5.597, 22.902], [8.551, 10.554, 18.821], [1.324, 8.183, 24.009], [2.53, 7.929, 19.259], [6.576, 9.48, 24.378], [10.218, 1.029, 16.828], [4.824, 9.436, 22.422], [6.57, 1.791, 24.427], [1.354, 9.224, 20.288], [4.64, 10.541, 17.03], [0.129, 4.706, 16.532], [7.912, 0.964, 10.975], [10.403, 6.356, 14.558], [6.597, 5.78, 20.651], [1.222, 5.564, 18.854], [0.402, 5.01, 15.033], [3.255, 5.014, 15.652], [4.39, 5.289, 14.757], [5.598, 7.337, 15.252], [1.903, 8.987, 16.737], [9.024, 1.37, 14.847], [10.625, 9.738, 15.139], [5.205, 9.834, 18.314], [9.532, 10.685, 15.68], [10.412, 7.668, 17.056], [5.124, 6.958, 19.05], [3.127, 3.629, 16.29], [7.508, 5.365, 16.952], [6.265, 8.377, 20.675], [6.703, 10.79, 20.845], [7.842, 4.12, 16.092], [5.238, 1.434, 16.879], [6.414, 7.094, 19.837], [9.37, 8.614, 13.025]]}, "run_times": ["melt and quench of 2 cells with the learned potential PET-MAD, 64 runs (169 atoms): 3,320 to 8,867 s each on 4 vCPUs (AMD EPYC).", "r²SCAN relaxation, 127 runs (169 atoms): 142 to 1,340 s each on 16 vCPUs (AMD EPYC, Intel Xeon).", "HSE06 single point, 4 runs (169 atoms): 420 to 1,516 s each on 16 vCPUs (AMD EPYC, Intel Xeon)."]}